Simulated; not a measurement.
{"formula": "Ba3Tm2O5Cl2", "space_group": "I4/mmm", "property": "phonon spectrum", "method": {"name": "harmonic phonons by finite displacements in r²SCAN", "program": "Our DFT code for the forces and phonopy 4.13 for the interpolation, with our own scripts for the force constants and sums", "known_error": "In our tests of r²SCAN, 11 of 136 crystals with a measured structure had an imaginary mode, and in 7 crystals whose lowest mode was at 20i to 73i cm⁻¹, VASP's lay within 9 cm⁻¹ of it."}, "notes": ["The force constants are from frozen waves at 4 distinct wavevectors, on a superlattice that is at least 8 Å across.", "The LO–TO splitting is from Born charges and ε∞ found by perturbation theory in our DFT code with r²SCAN.", "The optical frequencies at Γ are without the shift of the longitudinal modes.", "The zone's boundary is listed only where a wave doubles the cell.", "The dispersion's lines are in the reciprocal axes of the conventional cell, and run from Γ up to the wave that doubles the primitive cell. A point with * is interpolated, which is least sure for the lowest branches, and can make a real mode imaginary. At ζ = 0 the longitudinal modes have their shift for that direction. On a superlattice under 10 Å across, a low mode with * can be off by half or more, as one was in our test of HfVGe.", "A negative frequency is an imaginary one.", "Wavevectors q are in the reciprocal axes of the conventional cell.", "Our tests of these vibrations against measurement had no crystal with a partly filled 4f shell in the core.", "The remaining notes are on the crystal's structure and ground state.", "Tm is calculated as trivalent, with its 4f electrons held in the core, so their moment and levels are left out. Its PAW file is pslibrary's, regenerated with an added f projector that was set by agreement with VASP.", "Tm's empty 4f level may really lie below the conduction band, and narrow the gap.", "The gap in r²SCAN is usually too narrow, unless a real 4f level lies inside it."], "caution": "Some of these results are doubtful; see the notes after them.", "structure": {"cell": {"a": 4.365, "c": 24.783}, "sites": [["Ba", "2a", 0, 0, 0], ["Ba", "4e", 0, 0, 0.1609], ["Tm", "4e", 0, 0, 0.4159], ["O", "2b", 0, 0, 0.5], ["O", "8g", 0, 0.5, 0.0949], ["Cl", "4e", 0, 0, 0.2958]], "relaxed_in": "r²SCAN", "starting_structure": "a calculated one from the Open Quantum Materials Database"}, "values": {"has_imaginary_modes": true, "most_imaginary_frequency_cm-1": -57, "most_imaginary_at": "q = (1/2, 1/2, 0)", "highest_frequency_cm-1": 741, "optical_frequencies_at_gamma_cm-1": [17, 17, 48, 48, 81, 97, 104, 104, 117, 117, 118, 140, 140, 152, 152, 163, 167, 178, 178, 185, 190, 203, 230, 230, 230, 230, 315, 393, 467, 467, 468, 468, 707], "highest_longitudinal_frequency_at_gamma_cm-1": 741, "frequencies_at_zone_boundary_cm-1": {"q = (1/2, 1/2, 0)": [-57, -55, 42, 44, 46, 91, 92, 99, 100, 100, 101, 104, 108, 112, 135, 142, 152, 158, 161, 161, 184, 196, 196, 204, 204, 224, 225, 290, 290, 388, 399, 508, 509, 584, 663, 719], "q = (0, 0, 1)": [14, 14, 24, 24, 40, 40, 40, 77, 108, 108, 108, 114, 114, 125, 141, 141, 152, 152, 167, 178, 178, 185, 190, 202, 204, 230, 230, 230, 230, 382, 393, 467, 467, 468, 468, 741], "q = (1/2, 0, 1/2)": [28, 28, 43, 62, 75, 87, 95, 96, 96, 109, 114, 125, 131, 132, 139, 140, 143, 154, 169, 172, 176, 184, 192, 235, 251, 262, 263, 266, 311, 325, 360, 456, 458, 563, 620, 708]}, "dispersion_cm-1": {"(ζ, 0, 0)": {"ζ = 0": [0, 0, 0, 17, 48, 48, 56, 81, 97, 104, 108, 117, 117, 118, 140, 152, 152, 152, 163, 167, 178, 179, 185, 190, 203, 230, 230, 230, 315, 336, 393, 467, 467, 468, 554, 707], "ζ = 1/2*": [28, 28, 43, 62, 74, 87, 95, 96, 96, 109, 114, 126, 127, 133, 139, 140, 144, 155, 168, 173, 176, 185, 192, 235, 251, 262, 263, 266, 311, 325, 360, 456, 458, 563, 620, 708], "ζ = 1": [14, 14, 24, 24, 40, 40, 40, 77, 108, 108, 108, 114, 114, 125, 141, 141, 152, 152, 167, 178, 178, 185, 190, 202, 204, 230, 230, 230, 230, 382, 393, 467, 467, 468, 468, 741]}, "(ζ, ζ, 0)": {"ζ = 0": [0, 0, 0, 17, 48, 48, 56, 81, 97, 104, 108, 117, 117, 118, 140, 152, 152, 152, 163, 167, 178, 179, 185, 190, 203, 230, 230, 230, 315, 336, 393, 467, 467, 468, 554, 707], "ζ = 1/4*": [26, 42, 53, 65, 70, 70, 83, 85, 96, 109, 120, 124, 134, 139, 144, 145, 154, 154, 159, 163, 168, 177, 195, 199, 206, 215, 263, 268, 326, 347, 375, 485, 485, 543, 608, 705], "ζ = 1/2": [-57, -55, 42, 44, 46, 91, 92, 99, 100, 100, 101, 104, 108, 112, 135, 142, 152, 158, 161, 161, 184, 196, 196, 204, 204, 224, 225, 290, 290, 388, 399, 508, 509, 584, 663, 719]}, "(0, 0, ζ)": {"ζ = 0": [0, 0, 0, 17, 17, 48, 48, 97, 104, 104, 107, 117, 117, 118, 140, 140, 152, 152, 167, 178, 178, 185, 190, 201, 203, 230, 230, 230, 230, 382, 393, 467, 467, 468, 468, 741], "ζ = 1/2*": [12, 12, 19, 19, 25, 45, 45, 87, 106, 106, 108, 116, 116, 122, 140, 140, 152, 152, 167, 178, 178, 185, 190, 202, 203, 230, 230, 230, 230, 382, 393, 467, 467, 468, 468, 741], "ζ = 1": [14, 14, 24, 24, 40, 40, 40, 77, 108, 108, 108, 114, 114, 125, 141, 141, 152, 152, 167, 178, 178, 185, 190, 202, 204, 230, 230, 230, 230, 382, 393, 467, 467, 468, 468, 741]}}, "density_of_states": {"bin_width_cm-1": 40, "percent_of_modes": [5, 11, 16, 19, 14, 7, 5, 3, 2, 4, 0, 3, 3, 1, 2, 1, 0, 3, 0], "percent_imaginary": 0.7}, "mean_frequency_cm-1": null, "zero_point_energy_meV_per_atom": null, "vibrational_entropy_J_per_K_mol_atoms": null, "isochoric_heat_capacity_J_per_K_mol_atoms": null}, "ground_state": {"method": "r²SCAN", "program": "our DFT code", "energy_above_hull_meV_per_atom": 0, "magnetic_order_without_4f_moments": "none"}, "notes_on_the_results": {"notes": ["There are imaginary modes at 1 of the 4 wavevectors that were calculated. The lowest calculated mode is 57i cm⁻¹ at q = (1/2, 1/2, 0). It has 75% of its kinetic energy on O and 19% on Ba. O moves furthest. So the crystal would distort at 0 K, unless zero-point motion prevents it. Heat can make such a structure stable, which harmonic phonons can't show.", "The sums over the modes don't count as values, since they need every mode to be real. With every imaginary mode, which is 0.7% of all, taken as a real one of the same size, the sums over the zone give a mean frequency of 213 cm⁻¹, a zero-point energy of 39.6 meV per atom, and at 298 K an entropy of 32.9 and a heat capacity of 22.2 J/(K·mol of atoms). The lowest gap in the spectrum runs from 399 to 456 cm⁻¹."]}, "run_times": {"this_property": ["Our DFT code, r²SCAN single point, 13 runs (12 atoms, 72 k-points): 15 to 31 s each on 4 vCPUs (AMD EPYC), summing to 5.9 min.", "Our DFT code, r²SCAN single point, 25 runs (24 atoms, 36 k-points): 15 to 27 s each on 16 vCPUs, summing to 8.0 min.", "Our DFT code, r²SCAN DFPT permittivity and Born charges with their ground state (12 atoms, 49 k-points, 128-point k-mesh for the field's response in a reduced basis, 320-point k-mesh for the sum of the electric susceptibility): 90 s on 16 vCPUs (AMD EPYC).", "phonopy, phonon spectrum and thermal properties from given force constants (12 atoms): 3 s on 4 vCPUs (AMD EPYC).", "phonopy, phonon density of states from given force constants (12 atoms): 4 s on 4 vCPUs (Intel Xeon).", "phonopy, phonon dispersion from given force constants (12 atoms): 2 s on 4 vCPUs (Intel Xeon).", "Together these used 2.9 vCPU-hours."]}}